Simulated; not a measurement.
{"series": "F as an interstitial at the grain boundaries of Al3Sc (L12)", "what_changes": "the boundary", "about": "These values are gathered from the members' own records, and the series may have further members that aren't given here. A pair of members is compared in the methods that have both. The methods disagree on it if two put it in opposite orders, each by more than any stated margin, and it's otherwise too close to tell if one is within that margin. Signs are counted likewise. A percentage is null where the mean size is within the margin. Agreement between methods doesn't show that they're right.", "quantities": [{"quantity": "segregation energy, in eV: the guest's lowest form at the boundary less its lowest in the bulk, so negative where it's bound", "methods_and_checks": ["r²SCAN relaxations, from a learned potential's search, with the other methods as single points on those structures, scaled to their own lattices. They're at 0 K, with one guest in a small periodic cell. A guest is kept to its named sort of site, in the bulk too, though it may prefer another. In our tests on 6 cases in conducting compounds, twice the area moved the lowest segregation energy by 0.03 eV on average (3% of the mean size, and at most 0.05 eV), and the change in the work of separation by 0.02 eV on average (2% of the mean size, and at most 0.03 eV). Harder searches on other potentials found a form over 0.05 eV lower, in the bulk or at the boundary, in 1 of 20 random cases, and on the faces in 1 of 20. The wider cells were of NiAl, RuAl and TiN, the searches were in those, ZrN and TaN, and neither had a silicide or an antisite. An added guest in a conducting compound has many forms. Too few measurements could be compared to pass or fail our segregation energies in conducting compounds. Against the only one, a loosely measured free energy in NiAl, r²SCAN bound the guest too strongly, by 438% of the measured size."], "members": [{"member": "Σ11 (113)[1-10] symmetric tilt boundary", "r²SCAN": -1.33, "PBEsol": -1.17, "RPBE": -1.18}, {"member": "Σ5 (210)[001] symmetric tilt boundary", "r²SCAN": -1.07, "PBEsol": -1.13, "RPBE": -1.07}, {"member": "Σ3 (112)[1-10] symmetric tilt boundary", "r²SCAN": -1.14, "PBEsol": -1.03, "RPBE": -1.01}, {"member": "Σ5 (310)[001] symmetric tilt boundary", "r²SCAN": -1.47, "PBEsol": -1.29, "RPBE": -1.3}], "agreement": {"margin": 0.05, "all methods": {"on_each_member's_sign": {"agree": 4, "disagree": 0}, "on_each_pair's_order": {"agree": 4, "disagree": 1, "too_close_to_tell": 1}}, "PBEsol against r²SCAN": {"on_each_member's_sign": {"agree": 4, "disagree": 0}, "on_each_pair's_order": {"agree": 4, "disagree": 1, "too_close_to_tell": 1}, "mean_difference": 0.0975, "mean_absolute_difference_as_percent_of_the_mean_size": 10.2, "mean_absolute_difference_in_changes_between_members_as_percent_of_their_mean_size": 55.4}, "RPBE against r²SCAN": {"on_each_member's_sign": {"agree": 4, "disagree": 0}, "on_each_pair's_order": {"agree": 5, "disagree": 1}, "mean_difference": 0.112, "mean_absolute_difference_as_percent_of_the_mean_size": 9.0, "mean_absolute_difference_in_changes_between_members_as_percent_of_their_mean_size": 38.1}}}, {"quantity": "change in the ideal work of separation, in eV for each guest, when the boundary is parted into two free faces, with the guest in its lowest form on or just under either face", "methods_and_checks": ["r²SCAN relaxations, from a learned potential's search, with the other methods as single points on those structures, scaled to their own lattices. They're at 0 K, with one guest in a small periodic cell. A guest is kept to its named sort of site, in the bulk too, though it may prefer another. In our tests on 6 cases in conducting compounds, twice the area moved the lowest segregation energy by 0.03 eV on average (3% of the mean size, and at most 0.05 eV), and the change in the work of separation by 0.02 eV on average (2% of the mean size, and at most 0.03 eV). Harder searches on other potentials found a form over 0.05 eV lower, in the bulk or at the boundary, in 1 of 20 random cases, and on the faces in 1 of 20. The wider cells were of NiAl, RuAl and TiN, the searches were in those, ZrN and TaN, and neither had a silicide or an antisite. An added guest in a conducting compound has many forms. Too few measurements could be compared to pass or fail our changes to cohesion in conducting compounds. r²SCAN had the right sign for 0 of 2 guests that mechanical tests find to strengthen NiAl's boundaries, or for 2 of 2 with the guest left where the cut finds it. No other compound was checked."], "members": [{"member": "Σ11 (113)[1-10] symmetric tilt boundary", "r²SCAN": -1.58, "PBEsol": -1.67, "RPBE": -1.68}, {"member": "Σ5 (210)[001] symmetric tilt boundary", "note": "In a form that counts on the faces, the pushed Al atom lies 4.1 Å from the guest. So they're nearly two separate defects, which may gain more by parting further than was allowed.", "r²SCAN": -1.74, "PBEsol": -1.53, "RPBE": -1.77}, {"member": "Σ3 (112)[1-10] symmetric tilt boundary", "note": "In r²SCAN, on the faces, the cell without the guest is magnetic, which may be an artefact. ", "r²SCAN": -2.08, "PBEsol": -2.06, "RPBE": -2.14}, {"member": "Σ5 (310)[001] symmetric tilt boundary", "note": "In a form that counts on the faces, the pushed Al atom lies 6.0 Å from the guest. So they're nearly two separate defects, which may gain more by parting further than was allowed.", "r²SCAN": -1.84, "PBEsol": -1.9, "RPBE": -1.95}], "agreement": {"margin": 0.05, "all methods": {"on_each_member's_sign": {"agree": 4, "disagree": 0}, "on_each_pair's_order": {"agree": 5, "disagree": 1}}, "PBEsol against r²SCAN": {"on_each_member's_sign": {"agree": 4, "disagree": 0}, "on_each_pair's_order": {"agree": 5, "disagree": 1}, "mean_difference": 0.02, "mean_absolute_difference_as_percent_of_the_mean_size": 5.2, "mean_absolute_difference_in_changes_between_members_as_percent_of_their_mean_size": 61.2}, "RPBE against r²SCAN": {"on_each_member's_sign": {"agree": 4, "disagree": 0}, "on_each_pair's_order": {"agree": 6, "disagree": 0}, "mean_difference": -0.075, "mean_absolute_difference_as_percent_of_the_mean_size": 4.1, "mean_absolute_difference_in_changes_between_members_as_percent_of_their_mean_size": 17.5}}}]}